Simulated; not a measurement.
{"formula": "Ir", "space_group": "Fm-3m", "property": "dilute substitutional solute", "of": {"solute": "Zn"}, "method": {"name": "r²SCAN supercell, relaxed in a fixed cell and corrected for its strain", "program": "dft", "known_error": "In pure non-magnetic metals, plain r²SCAN missed 22 measured heats of solution by 0.13 eV on average and up to 0.5, 32 changes of volume by 0.6 Å³ and up to 3.8, with transition metals' the worst, and 18 bindings with a vacancy by 0.07 eV and up to 0.2, and all three heats at saturation were 0.3 to 0.7 eV too high."}, "notes": ["One atom of Zn took the place of one of Ir in a supercell of 48 atoms that repeats every 9.4 Å, and the atoms were relaxed in the fixed cell.", "No site between the atoms was calculated. Each relaxation kept its starting symmetry, so a lower form with less would have been missed. Zero-point motion and the entropy of vibrations are left out.", "The values leave out spin–orbit coupling."], "caution": "The crystal's structure or ground state is in some doubt; see the notes after the results.", "structure": {"cell": {"a": 3.844}, "sites": [["Ir", "4a", 0, 0, 0]], "relaxed_in": "r²SCAN", "starting_structure": "a measured one from the Crystallography Open Database"}, "values": {"replaces": "Ir", "heat_of_solution_from_its_element_eV": -0.21, "heat_of_solution_at_saturation_eV": 0.28, "change_of_volume_Å3_per_solute_atom": -0.6, "strongest_binding_with_a_neighbouring_vacancy_eV": -0.12}, "ground_state": {"method": "r²SCAN", "program": "dft", "energy_above_hull_meV_per_atom": 0, "magnetic_order": "none"}, "notes_on_the_results": {"notes": ["Its heat of solution is −0.21 eV, counted from hcp Zn (space group P6_3/mmc), so dissolving it gives off heat. At saturation the heat is 0.28 eV, with a chemical potential, counted from the element at 0 K, of −0.49 eV for Zn, in equilibrium with solid Ir₃Zn from OQMD. That heat depends on how stable solid Ir₃Zn really is, for which only a predicted structure was used. The higher that is, the less dissolves.", "Relaxing moves the nearest atoms: 12 Ir by under 0.01 Å on average. By the cell's stress and the host's bulk modulus, each atom of Zn would shrink the crystal by 0.6 Å³, or 4% of a mean atom's volume. No moment was put on the solute.", "Its binding energy with a vacancy of Ir at 2.72 Å is −0.12 eV, so they repel. There the Zn moves 0.12 Å towards the empty site. That is counted from the solute and the vacancy in cells of their own, with every cell corrected for its strain.", "The remaining notes are on the crystal's structure and ground state.", "Learned potentials relaxed some other structures of this formula and put them higher, and DFT didn't calculate them, so one may still be lower."]}, "run_times": {"this_property": ["Choice of a supercell: 4 s on 16 vCPUs (AMD EPYC).", "r²SCAN single point, 3 runs (1 atom, 10,368 k-points): 27 to 28 s each on 4 vCPUs (AMD EPYC), summing to 82 s.", "r²SCAN single point, 6 runs: from 42 s (48 atoms, 3×3×3 k-mesh, spin-polarised) to 4.0 min (47 atoms, 6×6×6 k-mesh) on 16 vCPUs (AMD EPYC), summing to 13 min.", "r²SCAN relaxation in a fixed cell, 6 runs (3×3×3 k-mesh): from 28 s (48 atoms, 4 steps) to 1.8 min (47 atoms, 5 steps) on 16 vCPUs (AMD EPYC), summing to 5.0 min.", "Together these used 5.0 vCPU-hours.", "Its runs, timed or not, include those on the perfect crystal, but not any shared ones behind its elements' energies and its competing phases."]}}